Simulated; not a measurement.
{"formula": "Y5ScSb6", "space_group": "C2/m", "property": "band gap", "method": {"name": "HSE06, without phonons or spin–orbit coupling, but for the values that name the coupling", "program": "dft", "known_error": "In our tests HSE06 closed several narrow gaps, of up to 0.3 eV, and an optical one of 0.75 eV. A zero can also be false where the real crystal has a lower symmetry."}, "values": {"band_gap_eV": 0.0, "band_gap_with_spin_orbit_eV": 0.0}, "structure": {"cell": {"a": 7.51, "b": 13.006, "c": 7.516, "beta": 109.47}, "sites": [["Y", "2a", 0, 0, 0], ["Y", "4g", 0, 0.3304, 0], ["Y", "4h", 0, 0.1658, 0.5], ["Sc", "2d", 0, 0.5, 0.5], ["Sb", "4i", 0.2573, 0, 0.747], ["Sb", "8j", 0.2439, 0.3372, 0.7442]], "relaxed_in": "r²SCAN+rVV10", "starting_structure": "a calculated one from the Alexandria database"}, "ground_state": {"method": "r²SCAN+rVV10", "program": "dft", "energy_above_hull_meV_per_atom": 10, "band_gap_eV": 0.0, "band_gap_with_spin_orbit_eV": 0.0, "magnetic_order": "none"}, "notes_on_the_results": {"notes": ["When HSE06 is made self-consistent with spin–orbit coupling, there is still no gap."]}, "run_times": {"this_property": ["HSE06 single point (12 atoms, 36 k-points): 16 s on 16 vCPUs (AMD EPYC).", "r²SCAN+SOC single point with band energies (12 atoms, 84 k-points, with a search for the band edges over many further k-points): 20 s on 16 vCPUs (AMD EPYC).", "HSE06+SOC single point (12 atoms, 36 k-points): 3.0 min on 16 vCPUs (AMD EPYC).", "r²SCAN single point (12 atoms, 3×3×3 k-mesh): 18 s on 4 vCPUs (Intel Xeon).", "r²SCAN single point (12 atoms, 256 k-points): 11 s on 16 vCPUs (AMD EPYC).", "r²SCAN single point with band energies (12 atoms, 135 k-points, bands at 211 k-points): 16 s on 16 vCPUs (AMD EPYC).", "Together these used 67 vCPU-minutes."]}}